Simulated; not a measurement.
{"formula": "Ba2InGaO5", "space_group": "Imma", "property": "orbital make-up of the electronic states", "method": {"name": "r²SCAN, with Löwdin's projections of the states", "program": "our DFT code", "known_error": "In our tests on 61 crystals, our DFT code and VASP agreed within 0.05 eV on a centre and 1 point on a share nine times in ten, but another choice of orbitals often changes a share by 10 to 60% of itself, and typically moves a centre by 0.1 eV, or by 0.3 for an early metal's d and 0.7 for a metal's p."}, "notes": ["Our DFT code projects the states on free atoms' orbitals, made orthogonal by Löwdin's method, and our own script averages over energy, so counts and shares are approximate.", "A shell's centre is the mean energy of the middle 80% of its filled states, over all its element's atoms, and its marks are the means around their 10% and 90% points. Its count includes its share of the bonds, so a formally empty shell has one too.", "What a shell has below the lowest energy that is counted, as in the 2s bands of N, O and F, is left out, so its count can be short.", "Energies are from the valence-band top, and states are counted down to −12 eV, or −17 for Ba 5p, In 5s and Ga 4s. A shell may have gaps between its marks, so its centre is a mean and needn't be a level. Weight in a distant band can pull a mark far out, and the centre too.", "The shares of the highest filled and the lowest empty state are means over any states that are degenerate with them. Those within 0.3 eV can differ, since a flatter band nearby can outweigh that state.", "The empty d shell of Ba is projected on for the shares, and not for the counts.", "The d shell of Ba is wide enough to take in part of the neighbours' states, so its weight in the filled states can be too high.", "These states are calculated without spin–orbit coupling, which would split Ba 5p and In 5p.", "The remaining notes are on the crystal's structure and ground state.", "The gap of an oxide of Zn, Cd, In or tetravalent Sn in r²SCAN is often half the real one."], "caution": "Some of these results are doubtful; see the notes after them.", "values": {"filled_shells": {"Ba 5p": {"electrons_per_atom": 5.9, "centre_eV": -11.01, "lower_mark_eV": -11.4, "upper_mark_eV": -10.1}, "In 5s": {"electrons_per_atom": 0.6, "centre_eV": -5.23, "lower_mark_eV": -6.8, "upper_mark_eV": -3.3}, "In 5p": {"electrons_per_atom": 0.8, "centre_eV": -3.21, "lower_mark_eV": -6.8, "upper_mark_eV": -1.7}, "Ga 4s": {"electrons_per_atom": 0.5, "centre_eV": -6.1, "lower_mark_eV": -8.0, "upper_mark_eV": -3.7}, "Ga 4p": {"electrons_per_atom": 0.9, "centre_eV": -3.65, "lower_mark_eV": -7.0, "upper_mark_eV": -2.0}, "O 2p": {"electrons_per_atom": 5.1, "centre_eV": -2.01, "lower_mark_eV": -4.6, "upper_mark_eV": -0.9}}, "shares_within_0.3_eV_of_the_valence_band_top_percent": {"O 2p": 92, "In 5p": 1, "the rest": 7}, "shares_within_0.3_eV_of_the_conduction_band_bottom_percent": {"In 5s": 27, "Ga 4s": 7, "O 2p": 6, "Ga 4p": 4, "Ba 5d": 4, "the rest": 52}, "shares_of_the_highest_filled_state_percent": {"O 2p": 93, "the rest": 7}, "shares_of_the_lowest_empty_state_percent": {"In 5s": 28, "Ga 4s": 7, "Ga 4p": 4, "Ba 5d": 3, "O 2p": 2, "the rest": 56}}, "structure": {"cell": {"a": 5.939, "b": 15.535, "c": 6.136}, "sites": [["Ba", "8h", 0, 0.1191, 0.5057], ["In", "4a", 0, 0, 0], ["Ga", "4e", 0, 0.25, 0.0651], ["O", "4c", 0.25, 0.25, 0.25], ["O", "8g", 0.25, 0.0113, 0.25], ["O", "8h", 0, 0.1459, 0.9296]], "relaxed_in": "r²SCAN", "starting_structure": "a calculated one from the Materials Project"}, "ground_state": {"method": "r²SCAN", "program": "our DFT code", "energy_above_hull_meV_per_atom": 0, "magnetic_order": "none"}, "notes_on_the_results": {"notes": ["The highest energy at which Ba 5p holds most of the states is −10.67 eV, and the next band begins 3.40 eV above that.", "The rest of the states lies in shells that aren't named, such as most elements' outer s, or in no orbital, as between the atoms. At the conduction-band bottom it is so large that the named shells are a poor description. Most metals' empty p shells aren't projected on, so their neighbours' counts and shares take in part of that weight.", "The remaining notes are on the crystal's structure and ground state.", "The crystal's relaxation began in space group Ima2 with 18 atoms in the primitive cell, and ended within 0.03 Å of the higher symmetry of space group Imma."]}, "run_times": {"this_property": ["Our DFT code, r²SCAN single point with density of states, 2 runs (18 atoms, 5×5×5 k-mesh, 10×10×10 k-mesh for the density of states): 58 to 72 s each on 16 vCPUs (AMD EPYC).", "Of these, the runs added for the analysis of the shells used 15 vCPU-minutes.", "Of these, the runs added for the analysis of the band edges used 19 vCPU-minutes."]}}